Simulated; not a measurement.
{"fragment": "HfH(cyclo[CCHCHCHCH])CpCl", "formula": "HfC10H10Cl", "abbreviations": {"Cp": "cyclopentadienyl, C5H5"}, "face": "HfN(100)", "about": "Part of a network of reactions for the thermal atomic layer deposition of HfN on itself. The slab was cut from the crystal at rev-vdW-DF2's lattice (a = 4.529 Å), and is 6.9 Å thick, with its lowest 50% of atoms held and Hf and N outermost. In rev-vdW-DF2 it had the lowest surface energy of 6 endings with the film's own formula, of 6 low-index faces that aren't polar, each in its smallest cell. In rev-vdW-DF2's tests of this slab with Cl, CO and an adatom, a finer k-mesh than the energies' moved an energy of adsorption by up to 0.02 eV (1.1%), a wider cell (where the site was the same) by 0.01 eV (0.6%), and more held layers by 0.07 eV (3.0%), where the percentages are of those energies' mean size. Its low work function can bring the program's warning of density in the vacuum, but 7.5 Å more vacuum moved the energies of NH₃, NH₂ and Br by at most 0.001 eV (0.1% of their binding). Vibrations are taken on a rigid slab, so by the reduced mass the stretch of a bond to one of its N, other than H's, can be a quarter or more too low.", "method": "Plane-wave PAW DFT. rev-vdW-DF2 made the structures and vibrations, from starts that learned potentials proposed, and r²SCAN+rVV10, optB88-vdW and RPBE are single points on those structures. optB88-vdW is close kin to rev-vdW-DF2, so their agreement shows little, and RPBE has no dispersion, so it binds large fragments too weakly. A star marks what is adsorbed. Each fragment is alone in its cell on a clean face, where a film that grows is crowded and rough. Energies are electronic, with no zero-point energy unless they say so. The slab is Hf60N60, with its lowest 60 atoms held, in a cell of 1.54 nm² by 27.5 Å, with a dipole correction. Its k-mesh is 2×2 shifted for structures and 3×3 shifted for energies, which are extrapolated from a Gaussian smearing of 0.2 eV. Each energy had a search for lower electronic states. rev-vdW-DF2's also tested for a magnet, and the other methods have spin only where it found one. Free molecules and solids were relaxed in rev-vdW-DF2 too, in cells and meshes of their own, and each method has one cutoff for them and the slab. Atoms count as bonded within 1.22 times the sum of their covalent radii plus 0.1 Å, and hollows of different stacking aren't told apart. Wavenumbers are with the slab held still, so by the reduced mass the stretch of a bond to one of its atoms is too low, by up to about half where that atom is much the lighter.", "search": "The learned potential PET-MAD relaxed 112 starts, which were made by docking it at random sites. It then tried 96 changes to the lowest. Another learned potential relaxed 144 more starts. DFT relaxed 4 of the proposed structures.", "known_errors": ["Against 9 binding energies of H, O and small molecules on Ru, Rh and Ir, derived from measurements, the mean absolute error was 0.33 eV (29% of the mean size) in rev-vdW-DF2, 0.49 (43%) in r²SCAN+rVV10, 0.33 (29%) in optB88-vdW and 0.29 (25%) in RPBE. In rev-vdW-DF2, all of them were too strong. RPBE's error is mostly that of NH₃ and two alkanes, which it binds too weakly or not at all. In rev-vdW-DF2, 7 differences between them of over 0.2 eV (0.61 on average) were 25% off, and 100% had the right sign. So rev-vdW-DF2 missed our pass mark (0.2 eV and 25%, with differences under 50% off and 85% right in sign). Trends between faces are barely tested. No measured case had a halogen, a precursor or a large ligand, or was on Mo or a compound.", "In all 26 whole reactions that were checked against tabulated enthalpies (of metal halides, carbonyls and RuO₄), all four methods put the way from the gaseous precursor to the film too far uphill, by a mean 1.6 to 1.9 eV a molecule (47% to 57% of the mean size). Their spread doesn't show this error, and how it's shared among the steps is unknown.", "A random 75 early fragments were searched again, about three times as hard and from another seed. In rev-vdW-DF2 that found a state over 0.1 eV lower (3% of a mean formation energy) in 6 of them, by at most 0.8 eV. The larger ones among them had had about 50 to 65 starts on PET-MAD, where later ones have 112."], "first_starts_that_became_something_else_on_PET-MAD": {"HfCp2Cl*": 5, "HfH([CH]1[CH][CH][C]([CH]2[CH][CH][CH][CH]2)[CH]1)Cl*": 2, "HfH([C]1[CH][CH][CH][CH]1[CH]1[CH][CH][CH][CH]1)Cl*": 1, "HfH2(cyclo[CCHCHCHCH])2* + Cl*": 1, "others": 3}, "formation_energy_eV": {"reaction": "Hf(solid) + 10 CH4(g) + HCl(g) → HfH(cyclo[CCHCHCHCH])CpCl* + 15.5 H2(g)", "rev-vdW-DF2": 5.08, "r²SCAN+rVV10": 5.62, "optB88-vdW": 4.63, "RPBE": 8.64, "range": "4.01 eV, 67% of their mean size (0.99 eV without RPBE)", "signs": "agree"}, "in_rev-vdW-DF2": {"bonded": "Hf to 4 Hf and 1 N; C to 1 Hf; Cl to 1 Hf; H to 1 Hf", "bonds_to_the_slab_Å": {"Hf1–N(s)": [2.21], "Hf1–Hf(s)": [3.17, 3.18, 3.28, 3.28], "C12–Hf(s)": [2.35], "Cl21–Hf(s)": [2.56], "H22–Hf(s)": [1.99]}, "own_bonds_Å": {"Hf1–C2": 2.54, "Hf1–C4": 2.52, "C2–C4": 1.42, "Hf1–C6": 2.53, "C4–C6": 1.42, "Hf1–C8": 2.55, "C6–C8": 1.42, "Hf1–C10": 2.55, "C2–C10": 1.43, "C8–C10": 1.42, "Hf1–C12": 2.35, "C12–C13": 1.46, "C13–C15": 1.42, "C15–C17": 1.42, "C12–C19": 1.46, "C17–C19": 1.41, "Hf1–Cl21": 2.63, "Hf1–H22": 1.97}, "bader_charge_e": -1.26, "bader_charges_e": {"Hf1": 1.86, "C2": -0.13, "C4": -0.15, "C6": -0.15, "C8": -0.13, "C10": -0.24, "C12": -0.66, "C13": -0.17, "C15": -0.14, "C17": -0.11, "C19": -0.16, "Cl21": -0.72}, "work_function_eV": {"clean": 2.87, "with_it": 3.29}, "d_band_centre_of_the_bonded_atoms_when_clean_eV": 1.44, "largest_move_of_a_slab_atom_Å": 0.17, "wavenumbers_cm-1": "49 57 67 70 82 107 134 137 148 180 194 205 221 236 251 258 272 316 591 592 596 633 702 713 730 765 776 800 809 814 827 827 830 836 865 883 983 986 1000 1015 1035 1039 1050 1084 1102 1113 1128 1235 1238 1317 1349 1353 1383 1388 1410 1417 1428 3000 3062 3071 3083 3096 3131 3139 3147 3155", "poses_and_their_eV_above_it_on_the_structures_mesh": [["Hf to 4 Hf and 1 N; C to 1 Hf; Cl to 1 Hf; H to 1 Hf", 0.0], ["Hf to 1 Hf; C to 1 Hf; Cl to 1 Hf; H to 1 Hf", 0.83]], "structure_Å": "Hf1 0.00 0.00 2.23; C2 -0.75 2.16 3.33; H3 -0.37 3.10 2.94; C4 -0.15 1.37 4.34; H5 0.79 1.59 4.85; C6 -0.97 0.23 4.56; H7 -0.77 -0.58 5.26; C8 -2.08 0.32 3.68; H9 -2.89 -0.40 3.59; C10 -1.95 1.51 2.91; H11 -2.73 1.95 2.29; C12 2.02 -1.19 2.32; C13 3.36 -0.63 2.45; H14 3.55 0.45 2.48; C15 4.31 -1.63 2.78; H16 5.35 -1.46 3.07; C17 3.62 -2.86 2.84; H18 4.04 -3.82 3.14; C19 2.26 -2.62 2.54; H20 1.46 -3.35 2.63; Cl21 -1.09 -2.38 2.50; H22 1.27 1.46 1.89; Hf(s) -2.07 1.16 -0.03; Hf(s) 1.08 1.94 -0.04; Hf(s) -1.30 -2.00 -0.02; Hf(s) 1.87 -1.22 -0.02; N(s) -0.09 -0.05 0.03"}, "run_times": ["a search for a fragment's poses with the learned potential PET-MAD (142 atoms): 949 s on 16 vCPUs (AMD EPYC).", "relaxations with a learned potential, and not DFT (142 atoms): 48 s on one shared H100.", "rev-vdW-DF2 relaxation of a slab, 5 runs (120 to 142 atoms): 125 to 2,774 s each on 16 vCPUs (AMD EPYC).", "a run of the DFT code that needed more memory, 2 runs (120 to 142 atoms): 345 to 349 s each on 16 vCPUs (AMD EPYC).", "rev-vdW-DF2 single point on a slab, with a search for lower electronic states, 2 runs (120 to 142 atoms): 820 to 1,102 s each on 32 vCPUs (AMD EPYC, Intel Xeon).", "r²SCAN+rVV10 single point on a slab, with a search for lower electronic states, 2 runs (120 to 142 atoms): 624 to 994 s each on 16 vCPUs (AMD EPYC, Intel Xeon).", "optB88-vdW single point on a slab, with a search for lower electronic states, 2 runs (120 to 142 atoms): 303 to 323 s each on 16 vCPUs (AMD EPYC, Intel Xeon).", "RPBE single point on a slab, with a search for lower electronic states, 2 runs (120 to 142 atoms): 173 to 226 s each on 16 vCPUs (AMD EPYC, Intel Xeon).", "rev-vdW-DF2 single point on a slab, with a search for lower electronic states (120 atoms): 122 s on 16 vCPUs (AMD EPYC).", "rev-vdW-DF2 force constants of an adsorbate by finite differences in the DFT code, 4 runs (142 atoms): 1,309 to 2,482 s each on 16 vCPUs (AMD EPYC)."]}